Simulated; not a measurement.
{"material": "amorphous Ti₀.₉Ba₀.₁O₁.₉ on GaN", "family": "amorphous insulators on GaN and silicon carbide", "design": {"channel": "GaN", "host": "Ti", "guest": "Ba", "share": 0.1, "nitrogen": 0}, "what": "one cell of amorphous Ti₀.₉Ba₀.₁O₁.₉", "formula": "Ba4Ti32O68", "method": "Quenched from the melt with the learned potential PET-MAD, which also gave the vibrations, and relaxed with its cell in r²SCAN (our DFT code). The gap with vibrations is from one snapshot, so its difference from the gap at rest is noisy. A gap is at Γ. It passes over one filled level for every 20 anions, and up to as many empty ones that are spread over fewer than ten atoms. Our DFT code is version 0.2.0, and VASP is version 6.6.1, in our patched build r10. PET-MAD gives forces in two ways, as the gradient of its energy and by a quicker direct prediction, which needn't agree with it. This cell was quenched with the gradient, and the glasses in the method's own check against measurements with the direct forces. The optical permittivity is from r²SCAN in VASP.", "check_against_measurements": {"summary": "Barriers for holes were compared with 18 photoemission values from three groups, mostly of simple oxides on GaN. A change of insulator within one group's values was 0.63 eV off, against 1.03 eV for predicting no change, but among the metal oxides alone it was hardly better than predicting no change. Barriers for electrons failed the same check (1.6 eV off, no better than no change), and oxynitrides, the interface's own dipole and the other properties are unchecked.", "properties": {"barrier for holes": {"bar": "missed, with an error in a change of 0.63 eV, where 0.5 was allowed and predicting no change gives 1.03", "least_change_taken_as_resolved": "0.65 eV"}}, "failed": {"barrier for electrons": "an error in a change of 1.63 eV, against a bar of 0.50 and 1.60 for predicting no change"}}, "known_limit": "Against 12 measured cases on GaN and SiC, ten of this method's conduction edges were within about 0.8 eV, as often high as low. MgO's was about 3 eV too low, and that of an oxide of Al and Ti 1.5 eV too high. So a change in the barrier for electrons between insulators was no better than predicting none.", "caveats": ["By our own rule, a cell is partly crystallised if its cations' strongest Bragg peak is over half a perfect crystal's. Glassy ones have 0.15 to 0.4 of it, and some lie between.", "The hybrid's gaps of these glasses can miss those of real films by about 2 eV either way. Silica's is 9.9 eV against a measured 8.9 (Afanas'ev and Stesmans, 2000), and MgO's barriers on GaN are 2.3 eV for holes and 0.1 for electrons, against a measured 1.2 and 2.8 (Supardan and colleagues, 2019)."], "quench_ps": 14.4, "partly_crystallised": false, "density_g_cm3": 3.515, "optical_permittivity_zz": 4.161, "gap_ev": {"r2scan": 3.381, "hse06": 4.574, "dielectric_dependent_pbe0": 5.247, "dielectric_dependent_pbe0_with_vibrations": 5.028}, "cations": {"Ba": {"anions_around": 7.25, "median_bond_angstrom": 2.734}, "Ti": {"anions_around": 5.188, "median_bond_angstrom": 1.894}}, "largest_force_left_ev_angstrom": 0.055, "structure_from_learned_potential": {"lattice_angstrom": [[11.449, 0.0, 0.0], [0.0, 11.449, 0.0], [0.0, 0.0, 11.449]], "sites_fractional": [["O", 0.189, 0.9629, 0.066], ["O", 0.5216, 0.8091, 0.6165], ["Ti", 0.7077, 0.3096, 0.8961], ["O", 0.447, 0.9033, 0.4084], ["Ba", 0.0747, 0.7194, 0.8499], ["Ti", 0.9701, 0.3803, 0.8596], ["O", 0.4841, 0.8131, 0.1148], ["O", 0.2617, 0.7528, 0.0154], ["Ti", 0.5277, 0.9694, 0.0973], ["O", 0.4099, 0.0694, 0.128], ["O", 0.5603, 0.7831, 0.8581], ["O", 0.2265, 0.8404, 0.4786], ["Ti", 0.5026, 0.4812, 0.0767], ["O", 0.7605, 0.3418, 0.4008], ["O", 0.9856, 0.8755, 0.5163], ["Ti", 0.4068, 0.751, 0.9508], ["Ti", 0.9851, 0.3972, 0.144], ["O", 0.7798, 0.1751, 0.9372], ["Ti", 0.1716, 0.8029, 0.1446], ["O", 0.4939, 0.2873, 0.2352], ["Ti", 0.0991, 0.7525, 0.5118], ["O", 0.6264, 0.0184, 0.9824], ["Ba", 0.7712, 0.7861, 0.5456], ["Ti", 0.5114, 0.9521, 0.5648], ["O", 0.7853, 0.5964, 0.4164], ["Ti", 0.9051, 0.8285, 0.1638], ["O", 0.6277, 0.542, 0.1793], ["O", 0.8733, 0.079, 0.3971], ["O", 0.2701, 0.3849, 0.8552], ["O", 0.7382, 0.91, 0.8307], ["O", 0.1415, 0.4436, 0.0853], ["Ti", 0.7167, 0.0098, 0.3415], ["O", 0.0091, 0.2565, 0.4074], ["Ti", 0.7052, 0.6363, 0.2851], ["O", 0.2197, 0.2859, 0.2562], ["O", 0.332, 0.1217, 0.3482], ["Ti", 0.378, 0.1944, 0.5449], ["Ti", 0.2899, 0.0473, 0.9935], ["O", 0.3655, 0.037, 0.5615], ["O", 0.9578, 0.0324, 0.8724], ["O", 0.3612, 0.7095, 0.8024], ["Ti", 0.3588, 0.2061, 0.2143], ["Ti", 0.7753, 0.5336, 0.0699], ["O", 0.0595, 0.4569, 0.2852], ["Ti", 0.4199, 0.5484, 0.4208], ["O", 0.0425, 0.8756, 0.255], ["O", 0.9027, 0.4486, 0.0082], ["Ti", 0.4828, 0.6645, 0.7028], ["O", 0.7683, 0.6416, 0.9549], ["O", 0.2115, 0.0929, 0.8619], ["O", 0.6021, 0.9595, 0.2363], ["O", 0.6541, 0.9805, 0.4837], ["Ti", 0.2721, 0.3682, 0.0099], ["Ti", 0.57, 0.9441, 0.8446], ["O", 0.2968, 0.871, 0.2546], ["O", 0.8655, 0.7348, 0.7504], ["O", 0.1898, 0.6564, 0.2165], ["O", 0.2807, 0.4836, 0.3888], ["O", 0.0438, 0.501, 0.8136], ["Ti", 0.2902, 0.9534, 0.3909], ["O", 0.1264, 0.0436, 0.3879], ["O", 0.4723, 0.6074, 0.9974], ["O", 0.0235, 0.6612, 0.4045], ["Ti", 0.9402, 0.5284, 0.388], ["Ti", 0.4701, 0.8021, 0.2808], ["O", 0.6662, 0.4199, 0.0118], ["O", 0.2816, 0.2143, 0.053], ["O", 0.8615, 0.4921, 0.2134], ["O", 0.2324, 0.2548, 0.5106], ["O", 0.4155, 0.6594, 0.3062], ["Ti", 0.8622, 0.234, 0.3393], ["O", 0.5497, 0.4534, 0.4076], ["Ti", 0.9836, 0.9583, 0.3829], ["Ba", 0.1609, 0.4402, 0.6292], ["O", 0.4173, 0.9402, 0.9379], ["Ti", 0.7344, 0.728, 0.8255], ["O", 0.3509, 0.4612, 0.1424], ["Ti", 0.8127, 0.0175, 0.935], ["O", 0.8455, 0.9418, 0.0725], ["O", 0.8004, 0.7015, 0.1732], ["O", 0.6166, 0.7492, 0.3427], ["Ti", 0.0639, 0.155, 0.8632], ["O", 0.7001, 0.165, 0.2979], ["O", 0.5878, 0.2922, 0.801], ["Ti", 0.2109, 0.5042, 0.236], ["O", 0.5249, 0.2261, 0.4766], ["O", 0.447, 0.3647, 0.9751], ["O", 0.4162, 0.6096, 0.5654], ["O", 0.0247, 0.7667, 0.0737], ["O", 0.9503, 0.4654, 0.523], ["O", 0.6532, 0.6454, 0.7066], ["O", 0.9215, 0.2604, 0.1932], ["Ba", 0.726, 0.4449, 0.6042], ["O", 0.4769, 0.5028, 0.753], ["O", 0.8141, 0.3809, 0.8023], ["Ti", 0.5984, 0.2989, 0.3606], ["O", 0.5462, 0.0209, 0.7124], ["O", 0.125, 0.674, 0.6357], ["O", 0.3875, 0.2753, 0.6773], ["Ti", 0.4362, 0.3654, 0.8045], ["O", 0.0419, 0.2698, 0.9713], ["O", 0.0276, 0.2618, 0.7526], ["Ti", 0.1559, 0.2073, 0.3808], ["O", 0.8327, 0.889, 0.3154]]}, "structure_after_r2scan": {"lattice_angstrom": [[11.124, -0.061, 0.12], [-0.061, 11.551, -0.09], [0.12, -0.09, 11.654]], "sites_fractional": [["O", 0.1871, 0.9608, 0.0654], ["O", 0.5134, 0.8034, 0.6167], ["Ti", 0.7123, 0.3104, 0.8957], ["O", 0.4483, 0.8967, 0.4084], ["Ba", 0.0825, 0.7248, 0.8498], ["Ti", 0.9809, 0.3816, 0.8604], ["O", 0.4906, 0.8094, 0.1123], ["O", 0.2622, 0.7519, 0.0163], ["Ti", 0.5325, 0.9651, 0.0972], ["O", 0.414, 0.0681, 0.1251], ["O", 0.5633, 0.7837, 0.8575], ["O", 0.2209, 0.8443, 0.4718], ["Ti", 0.4993, 0.4813, 0.0722], ["O", 0.7659, 0.3497, 0.3988], ["O", 0.9773, 0.876, 0.5139], ["Ti", 0.4101, 0.7471, 0.9507], ["Ti", 0.9755, 0.402, 0.1498], ["O", 0.7834, 0.1773, 0.9366], ["Ti", 0.1696, 0.8034, 0.1446], ["O", 0.4965, 0.2889, 0.2356], ["Ti", 0.0948, 0.7551, 0.516], ["O", 0.6292, 0.0187, 0.9813], ["Ba", 0.7623, 0.7798, 0.5422], ["Ti", 0.5057, 0.9468, 0.5679], ["O", 0.7813, 0.5931, 0.4183], ["Ti", 0.9014, 0.832, 0.1619], ["O", 0.6214, 0.5463, 0.1706], ["O", 0.8727, 0.0789, 0.3948], ["O", 0.2644, 0.3802, 0.8616], ["O", 0.7453, 0.9107, 0.8322], ["O", 0.1352, 0.4433, 0.0926], ["Ti", 0.7133, 0.0113, 0.3461], ["O", 0.0096, 0.2585, 0.4114], ["Ti", 0.708, 0.6264, 0.2825], ["O", 0.2193, 0.2821, 0.2594], ["O", 0.3371, 0.1187, 0.3438], ["Ti", 0.3811, 0.197, 0.5525], ["Ti", 0.2929, 0.0453, 0.9961], ["O", 0.3658, 0.0388, 0.5562], ["O", 0.9662, 0.037, 0.8708], ["O", 0.358, 0.7045, 0.8045], ["Ti", 0.3606, 0.2033, 0.2136], ["Ti", 0.7745, 0.5384, 0.0626], ["O", 0.0508, 0.4576, 0.2894], ["Ti", 0.4181, 0.5525, 0.4156], ["O", 0.0421, 0.8745, 0.2529], ["O", 0.9026, 0.4445, 0.0087], ["Ti", 0.4779, 0.6593, 0.7001], ["O", 0.7748, 0.6444, 0.9486], ["O", 0.2251, 0.0944, 0.8632], ["O", 0.6018, 0.9588, 0.2372], ["O", 0.6516, 0.9797, 0.4873], ["Ti", 0.2633, 0.3603, 0.0134], ["Ti", 0.5724, 0.9426, 0.845], ["O", 0.3007, 0.8732, 0.2512], ["O", 0.869, 0.7353, 0.7424], ["O", 0.1839, 0.6578, 0.2139], ["O", 0.2757, 0.4861, 0.3861], ["O", 0.0521, 0.5053, 0.8173], ["Ti", 0.2926, 0.9547, 0.3861], ["O", 0.1261, 0.0445, 0.3883], ["O", 0.4702, 0.6037, 0.9907], ["O", 0.0237, 0.6568, 0.4136], ["Ti", 0.9358, 0.5237, 0.4018], ["Ti", 0.4734, 0.8004, 0.2779], ["O", 0.6644, 0.4244, 0.0054], ["O", 0.2801, 0.2096, 0.0587], ["O", 0.8489, 0.497, 0.2088], ["O", 0.2401, 0.2606, 0.5095], ["O", 0.4087, 0.6616, 0.3044], ["Ti", 0.863, 0.234, 0.3409], ["O", 0.554, 0.4638, 0.3943], ["Ti", 0.9815, 0.9556, 0.3823], ["Ba", 0.167, 0.4497, 0.6276], ["O", 0.4185, 0.9355, 0.9402], ["Ti", 0.7378, 0.7275, 0.8222], ["O", 0.3471, 0.4595, 0.1428], ["Ti", 0.8178, 0.0199, 0.9357], ["O", 0.8471, 0.9449, 0.071], ["O", 0.7986, 0.7023, 0.1701], ["O", 0.6197, 0.7425, 0.3383], ["Ti", 0.076, 0.1588, 0.8572], ["O", 0.6949, 0.1671, 0.3088], ["O", 0.5921, 0.2952, 0.7994], ["Ti", 0.2069, 0.5087, 0.2368], ["O", 0.5265, 0.2465, 0.4841], ["O", 0.4437, 0.3602, 0.9755], ["O", 0.4126, 0.6016, 0.5636], ["O", 0.0227, 0.7678, 0.0719], ["O", 0.9466, 0.4678, 0.5361], ["O", 0.6507, 0.6424, 0.7063], ["O", 0.9174, 0.2624, 0.1956], ["Ba", 0.7136, 0.4346, 0.6141], ["O", 0.4684, 0.4967, 0.7486], ["O", 0.8218, 0.38, 0.8023], ["Ti", 0.5992, 0.3066, 0.3596], ["O", 0.5453, 0.0132, 0.7128], ["O", 0.1282, 0.682, 0.6377], ["O", 0.3828, 0.2648, 0.6889], ["Ti", 0.4328, 0.3626, 0.8088], ["O", 0.0565, 0.2708, 0.9664], ["O", 0.0398, 0.2664, 0.7516], ["Ti", 0.1596, 0.2063, 0.3844], ["O", 0.828, 0.8902, 0.3147]]}, "run_times": ["r²SCAN and HSE06 on the channel's crystal in our DFT code (4 atoms): 11 s on 16 vCPUs (Intel Xeon).", "melt and quench of the insulator on the channel with PET-MAD, 10 runs (287 atoms): 811 to 1,988 s each on 16 vCPUs (AMD EPYC, Intel Xeon).", "r²SCAN relaxation of the stack in our DFT code, 10 runs (377 atoms): 428 to 2,160 s each on 16 vCPUs (AMD EPYC, Intel Xeon).", "melt, quench and vibrations of the glass with PET-MAD, on its energy's gradient, 6 runs (104 atoms): 2,004 to 4,101 s each on 4 vCPUs (AMD EPYC, Intel Xeon).", "r²SCAN relaxation of the glass in our DFT code, 6 runs (104 atoms): 92 to 647 s each on 16 vCPUs (AMD EPYC, Intel Xeon).", "levels of the glass in our DFT code, once with HSE06 and twice with dielectric-dependent PBE0, 6 runs (104 atoms): 461 to 753 s each on 16 vCPUs (AMD EPYC, Intel Xeon)."]}